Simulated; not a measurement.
{"material": "a (101) superlattice of rutile TiO₂ and SnO₂, with 1 and 1 planes of cations in turn, stress-free", "wanted": "its permittivity, soft modes and gap, as a capacitor's dielectric", "series": ["a (hkl) superlattice of rutile TiO₂ and SnO₂, with 1 and 1 planes of cations in turn, stress-free: the layers' plane changes", "a (101) superlattice of rutile TiO₂ and another oxide, with 1 and 1 planes of cations in turn, stress-free: that oxide changes", "a (101) superlattice of rutile TiO₂ and SnO₂, stress-free: the number of planes of each changes"], "method": "Plane-wave PAW DFT in VASP 6.6.1 (a patched build, r10), at 0 K and without spin, in a neutral periodic cell, Ti₄Sn₄O₁₆. It has a cutoff of 600 eV, mostly the GW potentials, a correction for Pulay stress, and 12 k-points, moved a quarter of a step off Γ. The learned potential PET-MAD searched for distortions from 34 shaken starts, and PBEsol relaxed its lowest minimum. Each functional relaxed the atoms and the lattice itself, and went on downhill wherever a vibration at Γ was unstable, alone or with a strain, whose stiffness was taken from the learned potential. So only distortions with this cell's period were tried. Force constants are by central differences: along all 69 directions in PBEsol, and along the soft and polar ones (11 in r²SCAN+rVV10 and 11 in the LDA) in the others, with PBEsol's between the rest. Optical permittivities and Born charges are by perturbation theory, which VASP doesn't have for meta-GGAs. So each permittivity that is labelled r²SCAN+rVV10 has that functional's structure and forces, but PBEsol's optical part and Born charges on that structure. For fields of 1 MV/cm, the atoms are relaxed at fixed strain under the field's forces on their zero-field Born charges, with the symmetry that the field leaves. Gaps are on a finer mesh through Γ. A hybrid's is for the r²SCAN+rVV10 structure, as PBEsol's gap there plus the hybrid's change from it on a coarse mesh. The dielectric-dependent hybrid is PBE0 with its share of exact exchange set to 1 over PBEsol's mean optical permittivity there.", "definitions": "Permittivities are relative and at fixed strain, for one domain with classical ions at 0 K, and have no part from moving walls, hopping defects or carriers. a, b and c are the conventional axes of the ideal rutile structure, as this cell deforms them. Where it shears them, values along a, b and c are along the three perpendicular directions that lie nearest to them. A mean is a third of the trace. A numerical range is for every force constant being 0.1 eV/Å² stiffer or softer, and a permittivity is given as over a value where a direction that carries a dipole is too flat to resolve. The permittivity between two fields is the change in electric displacement over the change in field, each applied to the relaxed cell. An axis's soft mode is the lowest transverse vibration that gives at least a tenth of the ions' permittivity along it, or else the one that gives most. Where several give about a tenth, a slight change in the forces can change which that is. A negative frequency is an imaginary one. A polar distortion is one that allows a polarisation which the ions on their ideal sites wouldn't, and may be only a dopant's off-centring. Shifts are from the nearest ideal sites, less the anions' mean shift. Their polarisation has no part from the electrons, and includes that of the atoms that move around a dopant or vacancy, which isn't ferroelectricity. Space groups hold within 0.012 Å, and coordinations are Hoppe's effective ones. A cell's framework is the bonds of the cations on Ti's sites, up to 1.3 times each one's mean length. The cell counts as its phase while it keeps most of the ideal framework's bonds, gains few others, and keeps roughly its shape, so it may be tilted, distorted, or rebuilt around a dopant.", "known_errors": ["Against measurements, where the first method is judged by marks that were set beforehand. In these checks alone, a cell with any polar distortion counts as having a 1/ε of 0, since none of the measured crystals is ferroelectric.", "1/ε of rutile, anatase, SnO₂ and GeO₂ at room temperature, in r²SCAN+rVV10, PBEsol and the LDA: 7 values are off by a mean 27%, 31% and 21%, or with signs −23%, −31% and −19% (mark 20%). That misses.", "1/ε of rutile, titanates and BaZrO₃ under 50 K, in r²SCAN+rVV10, PBEsol and the LDA: 6 values are off by a mean 32%, 49% and 31%, or with signs −27%, −49% and −2.7% (mark 20%). That misses.", "1/ε between undoped oxides or their axes, in r²SCAN+rVV10, PBEsol and the LDA: 20 changes are off by 23%, 24% and 26% of their mean size (mark 50%); the sign is right in 20, 20 and 20 of 20 (mark 80%). That passes. Scored again afterwards, with each polar cell's own permittivity: 20 changes are off by 24%, 26% and 26% of their mean size; the sign is right in 20, 19 and 20 of 20.", "SrTiO₃'s permittivity between ±1 MV/cm at room temperature, from a fit that is probably extrapolated, and which of two directions in rutile a field lowers more, in r²SCAN+rVV10, PBEsol and the LDA: 1 value is off by 39%, 54% and 17%, or with signs 39%, 54% and 17% (mark 30%); the sign is right in 1, 1 and 1 of 1 (mark 100%). That misses.", "Undoped oxides' soft modes at room temperature, in r²SCAN+rVV10, PBEsol and the LDA: 11 values are off by a mean 17%, 27% and 15%, or with signs −14%, −27% and −9% (mark 15%). That misses.", "Undoped oxides' lattice constants at room temperature, in r²SCAN+rVV10, PBEsol and the LDA: 12 values are off by a mean 0.2%, 0.3% and 1.2%, or with signs −0.2%, −0.3% and −1.2% (mark 0.5%). That passes.", "Undoped oxides' optical permittivity, which for the first method is PBEsol's on its structure, in r²SCAN+rVV10, PBEsol and the LDA: 7 values are off by a mean 15%, 16% and 15%, or with signs 15%, 16% and 15% (mark 10%). That misses.", "Undoped oxides' gaps, mostly optical ones, in HSE06, the dielectric-dependent hybrid, r²SCAN+rVV10, PBEsol and the LDA: 18 values are off by a mean 8%, 6%, 29%, 42% and 40%, or with signs −2.6%, 3.0%, −29%, −42% and −40% (mark 10%); 11 changes are off by 38%, 20%, 38%, 48% and 43% of their mean size (mark 50%); the sign is right in 10, 11, 10, 9 and 10 of 11 (mark 80%). That passes.", "No superlattice has a check against measurements.", "Undoped rutile TiO₂ is much too soft here. Its permittivity in r²SCAN+rVV10 is about 270 along a and 440 along c, against a measured 90 and 167 at room temperature, and 115 and 251 at 4 K (Samara and Peercy). So it probably turns polar too readily with strain or dopants. In PBEsol even the stress-free crystal distorts, by its vibration at (½, ½, ¼), which the real one doesn't.", "A ferroelectric cell's permittivity is that of one frozen domain. So a dopant or strain that makes it more polar can lower it here, and yet raise it at room temperature, by bringing the Curie point nearer. No such permittivity has a check against measurements.", "A finer k-mesh moved a soft mode's force constant by up to 0.1 eV/Å² in rutile, anatase and SrTiO₃, which is about 3% of a permittivity of 100, and 30% of one of 1,000. Equivalent axes can differ by as much. Four cases were repeated whole on finer meshes, which moved their gaps by under 1%.", "In the first 63 repeats in Quantum ESPRESSO, with other potentials, PBEsol's 1/ε differed by a median 3%. Soft crystals differed more: KTaO₃'s permittivity was about 330 here and 2,500 there, and BaO's 109 and 75.", "The learned potential slightly favours polar forms. Of the first 135 cells that were searched again from another seed, two ended lower, by 1 and 4 meV per formula unit. "], "doubts": ["Some of these results are doubtful; see the notes after them."], "static_permittivity_normal_to_the_layers": {"r²SCAN+rVV10": 22.9, "PBEsol": 24.2, "LDA": 23.5}, "static_permittivity_along_a_b_c": {"r²SCAN+rVV10": [43.2, 58.1, 29.8], "PBEsol": [35.0, 46.6, 27.1], "LDA": [49.5, 64.5, 32.6]}, "mean_static_permittivity": {"r²SCAN+rVV10": 43.7, "PBEsol": 36.2, "LDA": 48.9}, "principal_static_permittivities": {"r²SCAN+rVV10": [22.8, 50.2, 58.1], "PBEsol": [24.1, 38.0, 46.6], "LDA": [23.4, 58.7, 64.5]}, "optical_permittivity_along_a_b_c": {"PBEsol on the r²SCAN+rVV10 structure": [5.51, 5.65, 6.32], "PBEsol": [5.42, 5.59, 6.29], "LDA": [5.52, 5.64, 6.31]}, "normal to the layers": {"static_permittivity's_numerical_range": {"r²SCAN+rVV10": [22.7, 23.0], "PBEsol": [24.1, 24.4], "LDA": [23.3, 23.7]}, "permittivity_between_fields_of_±1_MV_per_cm": {"r²SCAN+rVV10": 22.9, "PBEsol": 24.2, "LDA": 23.5}, "polarisation_gained_in_each_field_uC_per_cm2": {"r²SCAN+rVV10": [1.94, 1.94], "PBEsol": [2.06, 2.06], "LDA": [1.98, 2.0]}, "energy_stored_in_each_field_J_per_cm3": {"r²SCAN+rVV10": [0.97, 0.97], "PBEsol": [1.03, 1.03], "LDA": [0.99, 1.0]}}, "soft_mode_along_a_b_c_per_cm": {"r²SCAN+rVV10": [114, 107, 114], "PBEsol": [156, 109, 340], "LDA": [103, 98, 103]}, "its_share_of_the_ions'_permittivity": {"r²SCAN+rVV10": [0.22, 0.49, 0.18], "PBEsol": [0.12, 0.22, 0.54], "LDA": [0.25, 0.5, 0.24]}, "the_cell's_lowest_and_highest_optical_vibration_per_cm": {"PBEsol": [108, 765]}, "gap_eV": {"r²SCAN+rVV10": 2.33, "PBEsol": 1.89, "LDA": 1.81, "HSE06": 3.62, "dielectric-dependent hybrid": 3.59}, "dielectric-dependent_hybrid's_share_of_exact_exchange": 0.172, "space_group": {"r²SCAN+rVV10": "Pc, with a polar distortion", "PBEsol": "Pc, with a polar distortion", "LDA": "Pc, with a polar distortion"}, "a_b_c_A": {"r²SCAN+rVV10": [4.652, 4.679, 3.092], "PBEsol": [4.67, 4.694, 3.094], "LDA": [4.62, 4.655, 3.072]}, "angles_deg": {"r²SCAN+rVV10": [90.0, 90.1, 90.0], "PBEsol": [90.0, 90.2, 90.0], "LDA": [90.0, 90.1, 90.0]}, "volume_per_formula_unit_A3": {"r²SCAN+rVV10": 33.66, "PBEsol": 33.92, "LDA": 33.03}, "mean_polar_shift_of_Ti_along_a_b_c_A": {"r²SCAN+rVV10": [0.107, 0.0, -0.051], "PBEsol": [0.13, 0.0, -0.061], "LDA": [0.099, 0.0, -0.047]}, "polarisation_of_the_ions'_shifts_by_formal_charges_uC_per_cm2": {"r²SCAN+rVV10": 11.4, "PBEsol": 13.5, "LDA": 10.5}, "what_explains_them_in_r²SCAN+rVV10": {"by_element": {"Ti": {"mean_bond_A": 1.958, "shortest_bond_A": 1.887, "coordination": 5.7, "largest_shift_A": 0.12, "mean_PBEsol_born_charge_along_a_b_c_e": [5.83, 6.04, 6.36]}, "Sn": {"mean_bond_A": 2.054, "shortest_bond_A": 2.027, "coordination": 6.0, "largest_shift_A": 0.01, "mean_PBEsol_born_charge_along_a_b_c_e": [4.23, 4.24, 5.28]}, "O": {"largest_shift_A": 0.09, "mean_PBEsol_born_charge_along_a_b_c_e": [-2.52, -2.57, -2.91]}}, "framework's_bonds": {"ideal": 48, "lost": 0, "new": 0}, "valence_edge": {"over_the_mean_potential_at_the_oxygen_cores_eV": 122.66, "elements'_shares": {"O": 0.99}}, "conduction_edge": {"over_the_mean_potential_at_the_oxygen_cores_eV": 125.0, "elements'_shares": {"Ti": 0.85, "Sn": 0.1, "O": 0.05}}}, "changes": {"from": "rutile TiO₂, stress-free", "1000 over the mean static permittivity": {"r²SCAN+rVV10": 19.8, "PBEsol": 25.5, "LDA": 16.4, "methods_agree_on_the_sign": "yes"}, "the gap, in eV": {"r²SCAN+rVV10": 0.12, "PBEsol": 0.02, "LDA": -0.03, "HSE06": 0.22, "dielectric-dependent hybrid": 0.59, "methods_agree_on_the_sign": "no"}}, "r²SCAN+rVV10_structure": {"cell_A": [[0.0, 4.679, 0.0], [-0.008, 0.0, 6.184], [9.305, 0.0, -0.012]], "fractional_positions": {"Ti": "0.0023 0.9933 0.0096; 0.4977 0.7433 0.2596; 0.4977 0.2433 0.7596; 0.0023 0.4933 0.5096", "Sn": "0.4987 0.2507 0.2480; 0.0013 0.5007 0.9980; 0.0013 0.0007 0.4980; 0.4987 0.7507 0.7480", "O": "0.2966 0.9897 0.1519; 0.6853 0.9906 0.3482; 0.8147 0.2406 0.0982; 0.1840 0.2620 0.3975; 0.3160 0.5120 0.1475; 0.7015 0.5137 0.3448; 0.7985 0.7637 0.0948; 0.2034 0.7397 0.4019; 0.3160 0.0120 0.6475; 0.7015 0.0137 0.8448; 0.7985 0.2637 0.5948; 0.2034 0.2397 0.9019; 0.2966 0.4897 0.6519; 0.6853 0.4906 0.8482; 0.8147 0.7406 0.5982; 0.1840 0.7620 0.8975"}}, "notes_on_the_results": {"doubts": ["In r²SCAN+rVV10, PBEsol and the LDA the cell is polar, so its permittivity may be a frozen ferroelectric's, and far from that at room temperature."]}, "run_times": ["a search with the learned potential PET-MAD, 3 runs (24 atoms): 56 to 169 s each on 16 vCPUs (AMD EPYC, Intel Xeon).", "PBEsol relaxation in VASP, 8 runs (24 atoms): 154 to 585 s each on 16 vCPUs (AMD EPYC, Intel Xeon).", "PBEsol forces on displaced atoms in VASP, 12 runs (24 atoms): 512 to 931 s each on 16 vCPUs (AMD EPYC, Intel Xeon).", "r²SCAN+rVV10 relaxation in VASP, 4 runs (24 atoms): 811 to 1,492 s each on 16 vCPUs (AMD EPYC, Intel Xeon).", "PBEsol permittivity and Born charges by perturbation theory in VASP, 4 runs (24 atoms): 1,226 to 2,754 s each on 16 vCPUs (AMD EPYC).", "r²SCAN+rVV10 forces on displaced atoms in VASP, 8 runs (24 atoms): 681 to 863 s each on 16 vCPUs (AMD EPYC, Intel Xeon).", "r²SCAN+rVV10 relaxation under constant forces in VASP, 2 runs (24 atoms): 820 to 933 s each on 16 vCPUs (AMD EPYC).", "r²SCAN+rVV10 levels on a fine mesh in VASP (24 atoms): 638 s on 16 vCPUs (AMD EPYC).", "PBEsol relaxation under constant forces in VASP, 2 runs (24 atoms): 148 to 150 s each on 16 vCPUs (AMD EPYC).", "PBEsol levels on a fine mesh in VASP, 4 runs (24 atoms): 229 to 499 s each on 16 vCPUs (AMD EPYC, Intel Xeon).", "LDA relaxation in VASP, 3 runs (24 atoms): 272 to 877 s each on 16 vCPUs (AMD EPYC).", "LDA forces on displaced atoms in VASP, 4 runs (24 atoms): 286 to 823 s each on 16 vCPUs (AMD EPYC, Intel Xeon).", "LDA permittivity and Born charges by perturbation theory in VASP (24 atoms): 1,121 s on 16 vCPUs (Intel Xeon).", "LDA relaxation under constant forces in VASP, 2 runs (24 atoms): 188 to 560 s each on 16 vCPUs (AMD EPYC).", "LDA levels on a fine mesh in VASP (24 atoms): 476 s on 16 vCPUs (AMD EPYC).", "HSE06 single point in VASP, 3 runs (24 atoms): 648 to 813 s each on 32 vCPUs (AMD EPYC, Intel Xeon).", "dielectric-dependent hybrid single point in VASP (24 atoms): 617 s on 32 vCPUs (AMD EPYC)."]}